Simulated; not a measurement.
{"formula": "Ca2PbNpO6", "space_group": "R3", "property": "orbital make-up of the electronic states", "method": {"name": "r²SCAN+U (U = 1 eV on Np), with Löwdin's projections of the states", "program": "dft", "known_error": "We haven't tested it with a U on an f shell, and without a U another choice of orbitals often changes a share by 10 to 60% of itself, and typically moves a centre by 0.1 eV, or by 0.3 for an early metal's d and 0.7 for a metal's p."}, "notes": ["The DFT code projects the states on free atoms' orbitals, made orthogonal by Löwdin's method, and our own script averages over energy, so counts and shares are approximate.", "A shell's centre is the mean energy of the middle 80% of its filled states, over all its element's atoms, and its marks are the means around their 10% and 90% points. Its count includes its share of the bonds, so a formally empty shell has one too.", "What a shell has below the lowest energy that is counted, as in the 2s bands of N, O and F, is left out, so its count can be short.", "Energies are from the valence-band top, and states are counted down to −12 eV, or −17 for Pb 6s. A shell may have gaps between its marks, so its centre is a mean and needn't be a level. Weight in a distant band can pull a mark far out, and the centre too.", "The U lowers the filled states of the shell that it acts on and raises the empty ones, so these figures depend on its size.", "In reality the 5f states of Np are much changed by spin–orbit coupling and by correlation, which are left out, so their figures are only a rough guide.", "The shares of the highest filled and the lowest empty state are means over any states that are degenerate with them. Those within 0.3 eV can differ, since a flatter band nearby can outweigh that state.", "The rest of the states lies in shells that aren't named, such as most elements' outer s, or in no orbital, as between the atoms. Most metals' empty p shells aren't projected on, so their neighbours' counts and shares take in part of that weight.", "The empty d shell of Ca is projected on for the shares, and not for the counts.", "The d shells of Ca and Np are wide enough to take in part of the neighbours' states, so their weight in the filled states can be too high.", "These states are calculated without spin–orbit coupling, which would split Pb 6p.", "The remaining notes are on the crystal's structure and ground state.", "The ground state's moments on neptunium are the spins alone, without the orbital moments that spin–orbit coupling brings. The real moments on neptunium, and their order, may be quite different, or they may vanish.", "With spin–orbit coupling a gap in r²SCAN+U is usually too narrow, so it needn't be nearer the real one than the gap without.", "r²SCAN+U can choose the wrong magnetic order, or give one to a crystal that really has none."], "caution": "The crystal's structure or ground state is in some doubt; see the notes after the results.", "structure": {"cell": {"a": 5.889, "c": 15.576}, "sites": [["Ca", "3a", 0, 0, 0], ["Ca", "3a", 0, 0, 0.4852], ["Pb", "3a", 0, 0, 0.2144], ["Np", "3a", 0, 0, 0.6948], ["O", "9b", 0.0098, 0.7326, 0.6094], ["O", "9b", 0.0155, 0.3726, 0.4271]], "relaxed_in": "r²SCAN+U (U = 1 eV on Np)", "starting_structure": "a calculated one from the Alexandria database"}, "values": {"filled_shells": {"Pb 6s": {"electrons_per_atom": 1.8, "centre_eV": -5.76, "lower_mark_eV": -7.3, "upper_mark_eV": -0.2}, "Pb 6p": {"electrons_per_atom": 0.9, "centre_eV": -3.3, "lower_mark_eV": -4.1, "upper_mark_eV": -1.6}, "Np 6d": {"electrons_per_atom": 1.7, "centre_eV": -3.55, "lower_mark_eV": -4.2, "upper_mark_eV": -2.4}, "Np 5f": {"electrons_per_atom": 3.5, "centre_eV": -1.75, "lower_mark_eV": -3.1, "upper_mark_eV": -0.6}, "O 2p": {"electrons_per_atom": 4.9, "centre_eV": -2.4, "lower_mark_eV": -3.9, "upper_mark_eV": -1.1}}, "shares_within_0.3_eV_of_the_valence_band_top_percent": {"O 2p": 62, "Pb 6s": 17, "Np 5f": 11, "Np 6d": 1, "Ca 3d": 1, "the rest": 7}, "shares_within_0.3_eV_of_the_conduction_band_bottom_percent": {"Np 5f": 83, "O 2p": 11, "Pb 6p": 2, "Ca 3d": 2, "the rest": 2}, "shares_of_the_highest_filled_state_percent": {"O 2p": 64, "Pb 6s": 17, "Np 5f": 9, "Ca 3d": 1, "the rest": 9}, "shares_of_the_lowest_empty_state_percent": {"Np 5f": 83, "O 2p": 8, "Pb 6p": 5, "Ca 3d": 2, "the rest": 2}}, "ground_state": {"method": "r²SCAN+U", "program": "dft", "energy_above_hull_meV_per_atom": 65, "magnetic_order": "antiferromagnetic"}, "notes_on_the_results": {"notes": ["The remaining notes are on the crystal's structure and ground state.", "The electrons with a U may settle in several states, and this is the lowest that a search found in this cell."]}, "run_times": {"this_property": ["r²SCAN+U single point with density of states, 2 runs (20 atoms, 75 k-points, 726-point k-mesh for the density of states, spin-polarised): 9.8 to 17 min each on 16 vCPUs (Intel Xeon).", "Of these, the runs added for the analysis of the shells (methods run: r²SCAN+U) used 4.6 vCPU-hours.", "Of these, the runs added for the analysis of the band edges (methods run: r²SCAN+U) used 2.6 vCPU-hours.", "A calculation may also rest on runs that weren't added for it."]}}